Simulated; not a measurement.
{"formula": "C4H12N6NiS2", "space_group": "P2_1/c", "property": "refractive index and optical absorption", "method": {"name": "r²SCAN+rVV10 by independent particles, moved to HSE06's gap, without excitons, local fields, phonons or spin–orbit coupling", "program": "dft", "known_error": "In our tests on three crystals of molecules or rare-gas atoms the refractive index was 6 to 9% too high, partly because their relaxed cells are denser than the measured ones."}, "notes": ["The onsets rest on HSE06's gap, which is too narrow in such crystals, and leave out excitons, which lower a real edge and so take back much of that error, or reverse it. In our two tests, that gap lay 0.3 and 0.4 eV above the measured edge of absorption.", "Coordinates of k are in the reciprocal axes of the conventional cell."], "caution": "The crystal's structure or ground state is in some doubt; see the notes after the results.", "structure": {"cell": {"a": 9.842, "b": 4.55, "c": 11.903, "beta": 120.98}, "sites": [["Ni", "2a", 0, 0, 0], ["C", "4e", 0.2334, 0.1106, 0.705], ["C", "4e", 0.3761, 0.7382, 0.3843], ["N", "4e", 0.023, 0.7432, 0.3809], ["N", "4e", 0.1104, 0.0925, 0.7179], ["N", "4e", 0.3678, 0.532, 0.2889], ["H", "4e", 0.0645, 0.6223, 0.3304], ["H", "4e", 0.1084, 0.603, 0.9365], ["H", "4e", 0.2861, 0.5906, 0.8371], ["H", "4e", 0.36, 0.6294, 0.4586], ["H", "4e", 0.4649, 0.5039, 0.2819], ["H", "4e", 0.4932, 0.6622, 0.9323], ["S", "4e", 0.2335, 0.1829, 0.0803]], "relaxed_in": "r²SCAN+rVV10", "starting_structure": "a measured one from the Crystallography Open Database"}, "values": {"refractive_index_at_long_wavelengths": 1.82, "electronic_permittivity": 3.32, "refractive_index_at_589_nm": 1.86, "refractive_index_at_589_nm_by_polarisation": {"along b": 1.78, "at 12° from c": 1.83, "at 19° from a": 1.95}, "birefringence_at_long_wavelengths": 0.162, "birefringence_at_589_nm": 0.175, "abbe_number": 34, "onset_of_direct_absorption_at_1_per_μm_eV": 3.83, "onset_above_band_gap_eV": 0.19, "onset_of_direct_absorption_at_10_per_μm_eV": 5.57, "direct_absorption_at_589_nm_per_μm": 0, "efficiency_of_an_ideal_solar_cell_0.5_μm_thick_by_direct_absorption_percent": 0.2}, "ground_state": {"method": "r²SCAN+rVV10", "program": "dft", "energy_above_hull_meV_per_atom": 178, "magnetic_order": "none"}, "notes_on_the_results": {"notes": ["Every transition is moved up by 1.89 eV, which makes the least direct gap 3.80 eV, as in HSE06. The band gap in HSE06 is 3.63 eV, and without phonons nothing is absorbed between the two.", "The transition across r²SCAN+rVV10's least direct gap, at the zone-boundary point k = (0.5, 0, 0), is forbidden or nearly so: its Kane energy 2|p|²/m is under 0.01 eV. The first transition at that point whose mean Kane energy is 1 eV or more lies 2.39 eV higher.", "Some polarisation reaches 1 per μm at 3.81 eV, and each has done so by 4.43 eV. But they don't all reach it at once until 5.00 eV.", "Up to 11 eV, the mean ε₂, smoothed by 0.1 eV, has peaks of 3.5 at 6.2 eV, 3.5 at 6.6 eV, 4.6 at 7.6 eV and 3.2 at 8.6 eV.", "The remaining notes are on the crystal's structure and ground state.", "In our tests on crystals of molecules, so narrow a gap in r²SCAN+rVV10 was typically 40 to 50% narrower than HSE06's."]}, "run_times": {"this_property": ["HSE06 single point with band energies (50 atoms, 30 k-points, bands at 7 k-points): 27 s on 32 vCPUs (AMD EPYC).", "r²SCAN+rVV10 single point with independent-particle optics (50 atoms, 36 k-points, 18-point k-mesh for the optics, 213 bands, k·p interpolation between the k-points): 32 s on 16 vCPUs (AMD EPYC).", "r²SCAN+rVV10 single point with independent-particle optics (50 atoms, 36 k-points, 1 k-point for the optics, 74 empty bands): 29 s on 16 vCPUs (AMD EPYC).", "Together these used 31 vCPU-minutes."]}}